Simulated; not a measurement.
{"formula": "LaPd4Al", "space_group": "Cmmm", "property": "relaxed structure and formation energy", "method": {"name": "r²SCAN", "program": "dft", "known_error": "On alloys and other crystals with few anions or none in our tests, it missed measured formation enthalpies by 0.05 eV per atom and volumes by 1.5% on average. Its competing phases and elements may have used one too. Put on one zero, their energies agreed within 0.13 meV per atom in nine of ten, but about one magnetic run in fifty ended in another state."}, "notes": ["A learned potential took the relaxation's first steps, and DFT finished it. No distortion of lower symmetry was looked for, except any that an order of spins or orbitals brings, so the crystal may be unstable against one.", "The hull is built from a list of measured and predicted phases of these elements, in the same method. Most of those were relaxed by a learned potential and then loosely by DFT, which in a few left the potential's cell as it was.", "In our tests the cohesive energies of 22 transition metals missed by 0.4 eV per atom on average, and a compound carries its elements' errors in proportion.", "The states at the Fermi level are averaged over about 0.1 eV.", "A label such as Pd1 counts that element's sites, in the structure's order.", "The formation energy is relative to double hcp La, fcc Pd (ferromagnetic in r²SCAN, unlike the real metal; the moments lower that metal by about 10 meV per Pd atom) and fcc Al.", "Our list of phases has no other structure of this formula, so none was compared."], "values": {"formation_energy_eV_per_atom": -0.884, "energy_above_hull_meV_per_atom": 2, "cohesive_energy_eV_per_atom": 4.87, "band_gap_eV": 0.0, "states_at_fermi_level_per_eV_per_atom": 0.29, "unenhanced_sommerfeld_coefficient_mJ_per_K2_per_mol_of_atoms": 0.68, "density_g_per_cm3": 9.01, "volume_Å3_per_atom": 18.17, "magnetic_order": "none", "dimensions_of_bonding": 3, "is_polar": false, "nearest_neighbours_Å": {"Pd–Al": 2.6, "La–Pd": 2.97}, "neighbours": {"La": "14 Pd (2 at 2.97, 4 at 3.15 and 8 at 3.41 Å) and 4 Al at 3.59 Å", "Pd1": "2 Al at 2.60 Å, 6 Pd (4 at 2.74 and 2 at 2.82 Å) and 4 La at 3.41 Å [distorted icosahedron]", "Pd2": "2 Al at 2.61 Å, 7 Pd (4 at 2.74, 1 at 2.78 and 2 at 3.24 Å) and 3 La (1 at 2.97 and 2 at 3.15 Å)", "Al": "8 Pd (4 at 2.60 and 4 at 2.61 Å) and 4 La at 3.59 Å [icosahedron]"}, "lowest_mixture_of_other_formulas": [{"formula": "La4Pd12Al", "space_group": "Im-3m", "share_of_atoms": 0.472, "formation_energy_eV_per_atom": -0.881, "structure_is_by_analogy": true}, {"formula": "LaPd5Al2", "space_group": "I4/mmm", "share_of_atoms": 0.444, "formation_energy_eV_per_atom": -0.901, "structure_is_by_analogy": true}, {"formula": "Pd2Al", "space_group": "Pnma", "share_of_atoms": 0.083, "formation_energy_eV_per_atom": -0.828, "structure_is_from": "the Materials Project"}], "energy_above_that_mixture_meV_per_atom": 2}, "structure": {"cell": {"a": 5.646, "b": 8.724, "c": 4.428}, "sites": [["La", "2a", 0, 0, 0], ["Pd", "4f", 0.25, 0.25, 0.5], ["Pd", "4i", 0, 0.3408, 0], ["Al", "2c", 0.5, 0, 0.5]], "relaxed_in": "r²SCAN", "before_relaxation": {"source": "a guess, made by putting other elements into another crystal's structure, and relaxing or resizing it with learned potentials", "space_group": "Cmmm", "cell": {"a": 5.641, "b": 8.694, "c": 4.451}, "sites": [["La", "2a", 0, 0, 0], ["Pd", "4f", 0.25, 0.25, 0.5], ["Pd", "4i", 0, 0.3406, 0], ["Al", "2c", 0.5, 0, 0.5]]}}, "notes_on_the_results": {"notes": ["The relaxed crystal is itself among the listed phases, one built by analogy with a form of LaNi₄Al.", "No lower state came from starting with parallel spins.", "Its electrons could fill whole bands, but these overlap the next by at least 1.34 eV."]}, "run_times": {"relaxation_and_ground_state": ["The learned potential PET-MAD, first guess at the structure, which DFT may not use (6 atoms): 14 s on 4 vCPUs (AMD EPYC).", "r²SCAN single point, 5 runs (6 atoms): from 8 s (288 k-points, light settings) to 14 s (768 k-points) on 4 vCPUs (AMD EPYC), summing to 53 s.", "r²SCAN relaxation (6 atoms, 360 k-points, 6 steps): 20 s on 4 vCPUs (AMD EPYC).", "r²SCAN single point with band energies (6 atoms, 420 k-points, bands at 332 k-points): 12 s on 16 vCPUs (AMD EPYC).", "Together these used 9.0 vCPU-minutes."]}}